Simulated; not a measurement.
{"formula": "C22H19CuN3O5S", "space_group": "P1", "property": "band gap", "method": {"name": "HSE06, without phonons or spin–orbit coupling", "program": "dft", "known_error": "In our tests on nine magnetic oxides of copper, HSE06's gap was always wider than the measured one, by 1.4 eV on average."}, "notes": ["The least direct gap is taken within one spin.", "Excitations within a partly filled d shell can absorb light far below this gap.", "Coordinates of k are in the reciprocal axes of the conventional cell.", "The remaining notes are on the crystal's structure and ground state.", "r²SCAN binds monovalent Cu in oxides too weakly against divalent Cu and the metal, by about 0.1 eV for each Cu atom in our test against measurement. So it makes Cu₂O unstable against CuO and Cu, though the real one is stable.", "r²SCAN+rVV10 can choose the wrong magnetic order, or give one to a crystal that really has none."], "caution": "The crystal's structure or ground state is in some doubt; see the notes after the results.", "structure": {"cell": {"a": 6.164, "b": 8.993, "c": 10.163, "alpha": 107.78, "beta": 105.27, "gamma": 103.92}, "sites": [["N", "1a", 0.0017, 0.0026, -0.0023], ["N", "1a", 0.088, 0.7693, 0.7492], ["N", "1a", 0.7427, 0.8075, 0.5596], ["H", "1a", 0.0937, 0.386, -0.0068], ["H", "1a", 0.206, 0.4291, 0.3565], ["H", "1a", 0.309, 0.1833, 0.871], ["H", "1a", 0.2737, 0.1873, 0.6468], ["H", "1a", 0.2924, 0.8214, 0.964], ["H", "1a", 0.3153, 0.3128, 0.0773], ["H", "1a", 0.3512, 0.7759, 0.2439], ["H", "1a", 0.4505, 0.4954, 0.6233], ["H", "1a", 0.4488, 0.0958, 0.1855], ["H", "1a", 0.4797, 0.9086, 0.5208], ["H", "1a", 0.5309, 0.6444, 0.8916], ["H", "1a", 0.5659, 0.5994, 0.1344], ["H", "1a", 0.6814, 0.3591, 0.7937], ["H", "1a", 0.7734, 0.2661, 0.4289], ["H", "1a", 0.8337, 0.4675, 0.707], ["H", "1a", 0.8852, 0.288, 0.7204], ["H", "1a", 0.8786, 0.4643, 0.1774], ["H", "1a", 0.965, 0.2201, 0.1382], ["H", "1a", 0.9463, 0.017, 0.4018], ["Cu", "1a", 0.8753, 0.901, 0.7807], ["C", "1a", 0.0424, 0.6883, 0.6032], ["C", "1a", 0.1063, 0.5066, 0.3946], ["C", "1a", 0.1288, 0.0702, 0.4092], ["C", "1a", 0.1393, 0.2748, 0.9915], ["C", "1a", 0.1682, 0.5871, 0.5509], ["C", "1a", 0.1782, 0.0449, 0.2797], ["C", "1a", 0.2592, 0.7534, 0.8486], ["C", "1a", 0.3132, 0.1662, 0.5461], ["C", "1a", 0.3484, 0.5717, 0.6586], ["C", "1a", 0.392, 0.6532, 0.8065], ["C", "1a", 0.4105, 0.1157, 0.2864], ["C", "1a", 0.4958, 0.7543, 0.3139], ["C", "1a", 0.5475, 0.2382, 0.5555], ["C", "1a", 0.5662, 0.8293, 0.4686], ["C", "1a", 0.5926, 0.2113, 0.4238], ["C", "1a", 0.6126, 0.6553, 0.2533], ["C", "1a", 0.7036, 0.1251, 0.9187], ["C", "1a", 0.7465, 0.3438, 0.7023], ["C", "1a", 0.7981, 0.6285, 0.3473], ["C", "1a", 0.8563, 0.7087, 0.501], ["C", "1a", 0.9284, 0.5264, 0.2963], ["C", "1a", 0.9536, 0.1591, 0.0244], ["O", "1a", 0.1447, 0.1888, 0.8502], ["O", "1a", 0.5909, 0.2177, 0.9552], ["O", "1a", 0.6308, 1.0034, 0.793], ["O", "1a", 0.7224, 0.9207, 0.1294], ["O", "1a", 0.9672, 0.7531, 0.0569], ["S", "1a", 0.9436, 0.9163, 0.1053]], "relaxed_in": "r²SCAN+rVV10", "starting_structure": "a measured one from the Crystallography Open Database"}, "values": {"band_gap_eV": 3.22, "gap_type": "indirect", "valence_top_at": "Γ", "conduction_bottom_at": "zone-boundary point k = (0.5, 0, −0.5)", "least_direct_gap_eV": 3.27, "least_direct_gap_at": "zone-boundary point k = (0.5, 0, −0.5)", "sizes_of_the_largest_moments_within_atomic_spheres_μB": {"Cu": 0.71}}, "ground_state": {"method": "r²SCAN+rVV10", "program": "dft", "energy_above_hull_meV_per_atom": 224, "band_gap_eV": 1.72, "magnetic_order": "ferromagnetic", "kind_of_order_is_decided_in_this_method": false}, "notes_on_the_results": {"notes": ["Both edges belong to the majority spin.", "The remaining notes are on the crystal's structure and ground state.", "Its volume ends 6% smaller than in the measured structure from which it began. The calculation leaves out thermal and zero-point expansion.", "The magnetic order is undecided, since the lowest states are too close to rank with confidence."]}, "run_times": {"this_property": ["HSE06 single point with band energies (51 atoms, 24 k-points, bands at 5 k-points, spin-polarised): 78 s on 32 vCPUs (AMD EPYC)."]}}